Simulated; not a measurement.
{"series": "Ions by the loss of Me from InMe(NMe2)ₙ, in the gas", "what_changes": "the number of NMe2 ligands, n", "about": "These values are gathered from the members' own records, and the series may have further members that aren't given here. A pair of members is compared in the methods that have both. The methods disagree on it if two put it in opposite orders, each by more than any stated margin, and it's otherwise too close to tell if one is within that margin. Signs are counted likewise. A percentage is null where the mean size is within the margin. Agreement between methods doesn't show that they're right.", "quantities": [{"quantity": "the threshold at 0 K of dissociative attachment, with the electron on what is lost, in eV", "methods_and_checks": ["A threshold is the least energy that an electron has to bring for the parts at rest, with no barrier or resonance calculated, and a negative one means that the step gives out energy. Single points in PySCF, in a triple-zeta basis with diffuse functions (quadruple zeta for CCSD(T)), on ωB97X-D3(BJ) structures, with a shared spin–orbit shift and, unless the value is vertical, zero-point energy. A member may never have been made. Each ion has the lowest form that any start reached. Other isomers weren't searched for, and may lie lower. Thresholds of attachment aren't checked against measurements."], "members": [{"member": "e⁻ + InMe → In + CH3⁻", "ωB97M-V": 2.17, "PBE0-D3(BJ)": 2.22, "r²SCAN-D4": 2.15, "B2GP-PLYP-D3(BJ)": 2.22, "CCSD(T)": 2.14}, {"member": "e⁻ + InMe(NMe2) → In(NMe2) + CH3⁻", "ωB97M-V": 0.77, "PBE0-D3(BJ)": 0.88, "r²SCAN-D4": 0.88, "B2GP-PLYP-D3(BJ)": 0.72, "CCSD(T)": 0.7}, {"member": "e⁻ + InMe(NMe2)2 → In(NMe2)2 + CH3⁻", "ωB97M-V": 2.68, "PBE0-D3(BJ)": 2.6, "r²SCAN-D4": 2.38, "B2GP-PLYP-D3(BJ)": 2.64}], "agreement": {"margin": 0.05, "all methods": {"on_each_member's_sign": {"agree": 3, "disagree": 0}, "on_each_pair's_order": {"agree": 3, "disagree": 0}}, "PBE0-D3(BJ) against ωB97M-V": {"on_each_member's_sign": {"agree": 3, "disagree": 0}, "on_each_pair's_order": {"agree": 3, "disagree": 0}, "mean_difference": 0.0267, "mean_absolute_difference_as_percent_of_the_mean_size": 4.3, "mean_absolute_difference_in_changes_between_members_as_percent_of_their_mean_size": 9.9}, "r²SCAN-D4 against ωB97M-V": {"on_each_member's_sign": {"agree": 3, "disagree": 0}, "on_each_pair's_order": {"agree": 3, "disagree": 0}, "mean_difference": -0.07, "mean_absolute_difference_as_percent_of_the_mean_size": 7.7, "mean_absolute_difference_in_changes_between_members_as_percent_of_their_mean_size": 21.5}, "B2GP-PLYP-D3(BJ) against ωB97M-V": {"on_each_member's_sign": {"agree": 3, "disagree": 0}, "on_each_pair's_order": {"agree": 3, "disagree": 0}, "mean_difference": -0.0133, "mean_absolute_difference_as_percent_of_the_mean_size": 2.5, "mean_absolute_difference_in_changes_between_members_as_percent_of_their_mean_size": 5.2}, "CCSD(T) against ωB97M-V": {"on_each_member's_sign": {"agree": 2, "disagree": 0}, "on_each_pair's_order": {"agree": 1, "disagree": 0}, "mean_difference": -0.05, "mean_absolute_difference_as_percent_of_the_mean_size": 3.4, "mean_absolute_difference_in_changes_between_members_as_percent_of_their_mean_size": 2.9}}}, {"quantity": "the threshold at 0 K of dissociative ionisation, in eV", "methods_and_checks": ["A threshold is the least energy that an electron has to bring for the parts at rest, with no barrier or resonance calculated, and a negative one means that the step gives out energy. Single points in PySCF, in a triple-zeta basis with diffuse functions (quadruple zeta for CCSD(T)), on ωB97X-D3(BJ) structures, with a shared spin–orbit shift and, unless the value is vertical, zero-point energy. A member may never have been made. Each ion has the lowest form that any start reached. Other isomers weren't searched for, and may lie lower. The check that follows covers only the members that are marked as within it. On 16 measured thresholds of dissociative ionisation (of halomethanes, three hydrides and three carbonyls), ωB97M-V is off by a mean of 0.25 eV (2.1%), which passes the limit of 3% that was set beforehand, as do its trends."], "members": [{"member": "e⁻ + InMe → In⁺ + CH3 + 2 e⁻", "ωB97M-V": 7.98, "PBE0-D3(BJ)": 7.97, "r²SCAN-D4": 7.93, "B2GP-PLYP-D3(BJ)": 7.9, "CCSD(T)": 7.95}, {"member": "e⁻ + InMe(NMe2) → In(NMe2)⁺ + CH3 + 2 e⁻", "ωB97M-V": 7.67, "PBE0-D3(BJ)": 7.56, "r²SCAN-D4": 7.52, "B2GP-PLYP-D3(BJ)": 7.55, "CCSD(T)": 7.7}, {"member": "e⁻ + InMe(NMe2)2 → In(NMe2)2⁺ + CH3 + 2 e⁻", "note": "The methods disagree on the spin of In(NMe2)2⁺: the triplet is lower in r²SCAN-D4, by up to 0.07 eV. The relaxed In(NMe2)2⁺ is taken as the singlet in every method.", "ωB97M-V": 9.1, "PBE0-D3(BJ)": 8.94, "r²SCAN-D4": 8.8, "B2GP-PLYP-D3(BJ)": 8.92}], "agreement": {"margin": 0.05, "all methods": {"on_each_member's_sign": {"agree": 3, "disagree": 0}, "on_each_pair's_order": {"agree": 3, "disagree": 0}}, "PBE0-D3(BJ) against ωB97M-V": {"on_each_member's_sign": {"agree": 3, "disagree": 0}, "on_each_pair's_order": {"agree": 3, "disagree": 0}, "mean_difference": -0.0933, "mean_absolute_difference_as_percent_of_the_mean_size": 1.1, "mean_absolute_difference_in_changes_between_members_as_percent_of_their_mean_size": 10.5}, "r²SCAN-D4 against ωB97M-V": {"on_each_member's_sign": {"agree": 3, "disagree": 0}, "on_each_pair's_order": {"agree": 3, "disagree": 0}, "mean_difference": -0.167, "mean_absolute_difference_as_percent_of_the_mean_size": 2.0, "mean_absolute_difference_in_changes_between_members_as_percent_of_their_mean_size": 17.5}, "B2GP-PLYP-D3(BJ) against ωB97M-V": {"on_each_member's_sign": {"agree": 3, "disagree": 0}, "on_each_pair's_order": {"agree": 3, "disagree": 0}, "mean_difference": -0.127, "mean_absolute_difference_as_percent_of_the_mean_size": 1.5, "mean_absolute_difference_in_changes_between_members_as_percent_of_their_mean_size": 7.0}, "CCSD(T) against ωB97M-V": {"on_each_member's_sign": {"agree": 2, "disagree": 0}, "on_each_pair's_order": {"agree": 1, "disagree": 0}, "mean_difference": 0.0, "mean_absolute_difference_as_percent_of_the_mean_size": 0.4, "mean_absolute_difference_in_changes_between_members_as_percent_of_their_mean_size": 19.4}}}, {"quantity": "the threshold at 0 K of dissociative attachment, with the electron on what remains, in eV", "methods_and_checks": ["A threshold is the least energy that an electron has to bring for the parts at rest, with no barrier or resonance calculated, and a negative one means that the step gives out energy. Single points in PySCF, in a triple-zeta basis with diffuse functions (quadruple zeta for CCSD(T)), on ωB97X-D3(BJ) structures, with a shared spin–orbit shift and, unless the value is vertical, zero-point energy. A member may never have been made. Each ion has the lowest form that any start reached. Other isomers weren't searched for, and may lie lower. Thresholds of attachment aren't checked against measurements."], "members": [{"member": "e⁻ + InMe → In⁻ + CH3", "note": "One determinant may give only part of the spin–orbit lowering of the free In⁻, so thresholds that produce it may be too high.", "ωB97M-V": 1.98, "PBE0-D3(BJ)": 1.77, "r²SCAN-D4": 1.57, "B2GP-PLYP-D3(BJ)": 1.94, "CCSD(T)": 1.9}, {"member": "e⁻ + InMe(NMe2) → In(NMe2)⁻ + CH3", "ωB97M-V": 0.7, "PBE0-D3(BJ)": 0.58, "r²SCAN-D4": 0.45, "B2GP-PLYP-D3(BJ)": 0.58, "CCSD(T)": 0.61}, {"member": "e⁻ + InMe(NMe2)2 → In(NMe2)2⁻ + CH3", "ωB97M-V": 0.68, "PBE0-D3(BJ)": 0.61, "r²SCAN-D4": 0.36, "B2GP-PLYP-D3(BJ)": 0.59}], "agreement": {"margin": 0.05, "all methods": {"on_each_member's_sign": {"agree": 3, "disagree": 0}, "on_each_pair's_order": {"agree": 2, "disagree": 0, "too_close_to_tell": 1}}, "PBE0-D3(BJ) against ωB97M-V": {"on_each_member's_sign": {"agree": 3, "disagree": 0}, "on_each_pair's_order": {"agree": 2, "disagree": 0, "too_close_to_tell": 1}, "mean_difference": -0.133, "mean_absolute_difference_as_percent_of_the_mean_size": 11.9, "mean_absolute_difference_in_changes_between_members_as_percent_of_their_mean_size": 10.8}, "r²SCAN-D4 against ωB97M-V": {"on_each_member's_sign": {"agree": 3, "disagree": 0}, "on_each_pair's_order": {"agree": 2, "disagree": 0, "too_close_to_tell": 1}, "mean_difference": -0.327, "mean_absolute_difference_as_percent_of_the_mean_size": 29.2, "mean_absolute_difference_in_changes_between_members_as_percent_of_their_mean_size": 12.3}, "B2GP-PLYP-D3(BJ) against ωB97M-V": {"on_each_member's_sign": {"agree": 3, "disagree": 0}, "on_each_pair's_order": {"agree": 2, "disagree": 0, "too_close_to_tell": 1}, "mean_difference": -0.0833, "mean_absolute_difference_as_percent_of_the_mean_size": 7.4, "mean_absolute_difference_in_changes_between_members_as_percent_of_their_mean_size": 6.2}, "CCSD(T) against ωB97M-V": {"on_each_member's_sign": {"agree": 2, "disagree": 0}, "on_each_pair's_order": {"agree": 1, "disagree": 0}, "mean_difference": -0.085, "mean_absolute_difference_as_percent_of_the_mean_size": 6.3, "mean_absolute_difference_in_changes_between_members_as_percent_of_their_mean_size": 0.8}}}]}